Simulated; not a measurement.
{"material": "amorphous Zn₄₄Si₃₀W₂₀In₆ oxide", "nominal_atomic_percent": {"In": 2.2, "O": 63.37, "Si": 10.99, "W": 7.33, "Zn": 16.12}, "how_its_cells_were_made": "The learned potential PET-MAD-S 1.6 cooled 6 melts of about 99 atoms (starting temperature 3100 to 4000 K) at 67 to 88 K/ps, with its pressure corrected to DFT's, to 45% of their starting temperature, and then to 300 K in a few ps. VASP, in r²SCAN+rVV10 without spin, then relaxed each glass's atoms and volume at 0 K. Springs kept the hot anions from pairing. So fast a quench leaves more disorder than a real glass has, and the composition may really crystallise or unmix.", "cell": "Number 6 of 6. One cell's values scatter about the glass's.", "atoms_in_the_cell": {"In": 2, "O": 65, "Si": 11, "W": 8, "Zn": 16}, "structure": {"method": "A learned potential's quench, last relaxed in r²SCAN+rVV10 by our DFT code.", "cubic_cell_side_angstrom": 11.067, "positions_angstrom": {"In": [[9.15, 9.05, 9.81], [8.05, 9.66, 3.84]], "O": [[7.16, 9.01, 9.63], [4.08, 1.94, 1.63], [7.11, 3.98, 7.78], [4.28, 7.14, 3.48], [8.2, 3.08, 3.25], [2.8, 6.47, 1.18], [10.86, 2.45, 3.58], [9.96, 6.98, 3.14], [4.91, 10.48, 10.53], [4.74, 8.46, 8.54], [0.7, 2.01, 10.74], [8.97, 1.11, 6.82], [10.66, 10.21, 10.63], [10.59, 7.87, 8.83], [7.26, 10.37, 5.74], [10.23, 3.29, 6.36], [7.21, 0.11, 8.33], [10.88, 4.74, 8.89], [0.35, 0.89, 5.79], [4.33, 9.51, 2.38], [1.74, 0.04, 9.43], [4.8, 10.97, 7.79], [4.33, 10.72, 5.08], [2.27, 8.39, 10.49], [8.4, 5.34, 9.98], [5.73, 6.08, 9.21], [3.92, 6.65, 6.11], [8.61, 1.04, 0.83], [6.08, 5.9, 4.85], [5.13, 7.63, 0.88], [9.34, 7.5, 0.34], [4.75, 4.18, 0.17], [3.69, 4.75, 4.14], [2.31, 10.78, 0.92], [7.73, 3.56, 0.74], [1.51, 5.89, 7.5], [2.64, 1.37, 7.2], [11.03, 4.85, 4.11], [3.6, 1.9, 9.85], [2.13, 1.23, 3.63], [4.84, 2.12, 4.1], [7.8, 5.58, 2.45], [8.62, 2.36, 9.57], [10.09, 4.22, 1.76], [6.4, 1.78, 6.19], [8.07, 6.72, 7.53], [8.55, 5.25, 5.03], [0.06, 0.5, 1.96], [6.82, 0.35, 3.43], [1.96, 3.59, 8.9], [3.17, 5.8, 9.38], [9.2, 9.65, 7.52], [0.1, 1.76, 8.23], [10.63, 6.72, 5.84], [9.32, 9.29, 2.24], [2.04, 9.0, 7.09], [1.51, 6.95, 4.19], [1.73, 3.95, 2.36], [0.57, 7.87, 1.39], [0.98, 6.04, 10.47], [9.58, 0.21, 4.03], [6.33, 1.8, 10.66], [1.12, 9.97, 3.95], [8.33, 7.89, 5.01], [6.63, 8.07, 3.12]], "Si": [[0.22, 3.81, 2.84], [5.13, 8.08, 2.43], [11.04, 6.48, 4.29], [8.14, 10.75, 7.04], [1.65, 7.21, 0.35], [1.63, 5.26, 9.03], [10.47, 1.74, 6.78], [10.03, 7.96, 1.74], [8.46, 4.14, 2.04], [4.45, 6.05, 4.71], [7.92, 2.14, 11.01]], "W": [[0.38, 0.49, 3.94], [5.64, 9.91, 9.01], [0.74, 0.29, 0.32], [5.73, 0.84, 4.87], [4.69, 2.45, 0.09], [7.67, 6.46, 4.14], [2.0, 1.72, 8.76], [7.32, 5.54, 8.62]], "Zn": [[10.91, 5.04, 6.93], [10.39, 3.07, 9.64], [4.18, 6.67, 8.01], [3.31, 10.34, 6.78], [3.19, 2.91, 3.34], [2.49, 5.79, 2.9], [9.61, 7.87, 6.99], [3.16, 10.64, 3.32], [7.33, 2.1, 7.96], [9.28, 3.43, 4.76], [3.7, 9.34, 0.45], [1.99, 7.32, 6.16], [1.29, 8.85, 8.83], [8.53, 1.21, 2.68], [4.38, 6.15, 10.94], [10.13, 6.28, 10.03]]}}, "density": {"method": "The volume that VASP's r²SCAN+rVV10 gave after the learned potential's quench.", "known_error": "It was 4% from the measured density (root mean square) in 45 oxide glasses and dense films.", "g_per_cm3": 5.02}, "thermal_conductivity": {"method": "Calculated by the harmonic theory of Allen and Feldman, in r²SCAN+rVV10 without spin, by our plane-wave PAW DFT code. That relaxed the cell's atoms again at its volume, to 0.003 eV/Å, and found its force constants by perturbation theory, at 500 eV and Γ. They were interpolated to 4×4×4 wavevectors, with the long-ranged forces of the Born charges. A mode's diffusivity sums its couplings to the others by the heat flux, and we gave that sum's delta function a Gaussian's standard deviation of 1.1 meV, which is four spacings of the lower half of the modes. The modes have Bose–Einstein statistics, and the structure is frozen at every temperature. Anharmonicity, the long free paths of sound waves, any electrons' heat and a film's interfaces are left out.", "known_error": "It usually reads low, and it failed its check on films. For about 55 bulk oxide glasses at room temperature, it gave a median 0.8 of the measured value, and 0.65 to 1.1 for eight in ten. About a quarter of those were measured as diffusivities, which we multiplied by our own heat capacities. For 19 oxide and nitride films the median was 0.8 too, but that range was 0.5 to 1.6, and it predicted the changes between one laboratory's films no better than assuming none. In–Zn and In–Ga–Zn oxides read 0.45 to 0.75, and no oxide of Hf or Zr could be checked. Other temperatures are nearly unchecked, and the cold values can be much lower still, as Si₃N₄'s was at 100 K.", "at_300_k_w_per_m_k": 0.59, "along_x_y_and_z_at_300_k_w_per_m_k": [0.608, 0.56, 0.601], "by_temperature_w_per_m_k": {"100 K": 0.349, "150 K": 0.448, "200 K": 0.512, "250 K": 0.556, "300 K": 0.59, "400 K": 0.635, "500 K": 0.664, "600 K": 0.682}}, "dielectric_response": {"method": "Perturbation theory in r²SCAN+rVV10 by our DFT code, on a shifted 2×2×2 mesh, with the ions' part from the harmonic modes at Γ. One soft mode can dominate that part in a cell.", "known_error": "These weren't themselves checked against measurements. In 356 oxide cells both constants were a median 2% above those of a method in VASP, whose static constant erred by about 25% against measured oxides. That one was 1.6 to 1.8 times too high for five of nine films with much La or Zr, and only 0.4 to 0.6 of the four highest measured constants, those of Nb₂O₅, SrTa₂O₆, LaLuO₃ and a bismuth borate.", "electronic_dielectric_constant": 3.33, "static_dielectric_constant": 10.2, "mean_born_charges_e": {"In": 3.49, "O": -1.86, "Si": 3.41, "W": 4.97, "Zn": 2.27}}, "run_times": ["r²SCAN+rVV10 relaxation, perturbation theory with a field and Allen–Feldman sums in our DFT code (102 atoms): 612 s on 16 vCPUs (AMD EPYC)."]}